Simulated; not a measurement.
{"formula": "P2Se5", "space_group": "P2_1/c", "property": "the band gap in LAK, TASK, mTASK or HLE17, semilocal stand-ins for a hybrid", "method": {"name": "a meta-GGA made for gaps, starting from the crystal as relaxed in r²SCAN+rVV10", "program": "VASP 6.6.1", "settings": {"functional": "mTASK"}, "run_in": "mTASK", "in_general": "Each meta-GGA is self-consistent on the ground state's structure and magnetic order, without spin–orbit coupling. Against measured gaps, our mean signed errors for s–p semiconductors and for insulators over 4.5 eV were: TASK +0.1 and −0.5 eV, mTASK +0.4 and +0.5, LAK −0.2 and −2.4, HLE17 −0.3 and −1.7, and r²SCAN −0.6 and −2.5. All were low for oxides with empty d shells, and TASK averaged −0.7 in oxides and fluorides. VASP gives the levels, and our own scripts find the band edges. Any check in GPAW calls Libxc through a wrapper of our own for LAK and HLE17, and makes some of its PAW files afresh."}, "structure": {"cell": {"a": 6.954, "b": 20.427, "c": 5.768, "beta": 113.88}, "sites": [["P", "4e", 0.2228, 0.0475, 0.2989], ["P", "4e", 0.2289, 0.1661, 0.7131], ["Se", "4e", 0.0563, 0.692, 0.1417], ["Se", "4e", 0.0667, 0.6058, 0.432], ["Se", "4e", 0.2303, 0.055, 0.693], ["Se", "4e", 0.4906, 0.6916, 0.872], ["Se", "4e", 0.4885, 0.6053, 0.157]], "relaxed_in": "r²SCAN+rVV10", "starting_structure": "a measured one from the Crystallography Open Database"}, "values": {"band_gap_in_mTASK_in_eV": 1.95, "excess_of_the_least_direct_gap_over_the_band_gap_in_mTASK_in_eV": 0}, "notes_on_the_results": {"notes": ["Band gap in mTASK, by VASP, on the structure that r²SCAN+rVV10 gave: 1.95 eV, direct, at a point near k = (0, 0, 0.45). Here k is in the reciprocal axes of the conventional cell.", "Band gap in r²SCAN+rVV10 itself, by our DFT code in the ground state: 1.34 eV, indirect, from a point near k = (0.04, 0.01, −0.45) to a point near k = (0.07, 0.01, 0.4)."]}, "run_times": {"this_calculation": ["VASP, mTASK ground state and band-edge search (28 atoms, 16 k-points): 26 min on 16 vCPUs (AMD EPYC)."]}}